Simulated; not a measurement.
{"formula": "Ca4Bi2O", "space_group": "I4/mmm", "property": "electric field gradients and quadrupole couplings", "method": {"name": "r²SCAN+rVV10", "program": "dft", "known_error": "In our tests on 74 crystals, 83 quadrupole couplings of various elements lay typically 10% from the measured ones, and within 25% four times in five, though small ones can be far off."}, "notes": ["The gradients are for atoms at rest. Vzz is the tensor's principal value of largest size. A coupling is the size of eQVzz/h, for the isotope's tabulated quadrupole moment Q (Stone, IAEA, INDC(NDS)-0833, 2021, and for Bi arXiv:2503.19488). A site's number counts its element's sites in the structure's order. The gradients are calculated with harder PAW data than usual, which can change the gradients at elements other than Bi by about a tenth.", "Spin–orbit coupling is left out, which can move the gradients at and beside Bi. In our tests it moved some heavy elements' by next to nothing, and Bi's in Bi₂Se₃ by over half.", "The remaining notes are on the crystal's structure and ground state.", "Without spin–orbit coupling, the gap in r²SCAN+rVV10 of a compound of Pb, Bi or Po can be far wider than the real one, as it is in PbTe and Bi₂Te₃.", "With spin–orbit coupling a gap in r²SCAN+rVV10 is usually too narrow, so it needn't be nearer the real one than the gap without."], "values": {"sites": {"Ca1": {"Vzz_1e21_V_per_m2": -4.64, "asymmetry": 0.15, "isotope": "43Ca", "quadrupole_coupling_size_MHz": 4.57, "highest_NQR_line_MHz": 0.978}, "Ca2": {"Vzz_1e21_V_per_m2": -0.58, "asymmetry": 0.0, "isotope": "43Ca", "quadrupole_coupling_size_MHz": 0.576, "highest_NQR_line_MHz": 0.123}, "Bi": {"Vzz_1e21_V_per_m2": -5.36, "asymmetry": 0.0, "Vzz_axis": "along c (towards a neighbouring Ca)", "isotope": "209Bi", "quadrupole_coupling_size_MHz": 54.7, "highest_NQR_line_MHz": 9.12}, "O": {"Vzz_1e21_V_per_m2": 2.98, "asymmetry": 0.0, "isotope": "17O", "quadrupole_coupling_size_MHz": 1.85, "highest_NQR_line_MHz": 0.554}}}, "structure": {"cell": {"a": 4.714, "c": 16.432}, "sites": [["Ca", "4c", 0, 0.5, 0], ["Ca", "4e", 0, 0, 0.1632], ["Bi", "4e", 0, 0, 0.3594], ["O", "2a", 0, 0, 0]], "relaxed_in": "r²SCAN+rVV10", "starting_structure": "a calculated one from the Open Quantum Materials Database"}, "ground_state": {"method": "r²SCAN+rVV10", "program": "dft", "energy_above_hull_meV_per_atom": 0, "magnetic_order": "none"}, "notes_on_the_results": {"notes": ["By Löwdin's projections, Bi's p orbital along the axis of Vzz holds 1.42 electrons, and the two across it 1.41 each on average. These counts move charge from anions to cations, so they compare only between sites with like neighbours, and to about 0.03 electron. In our tests an imbalance of under 0.2 electron followed the gradient poorly.", "The remaining notes are on the crystal's structure and ground state.", "The crystal's relaxation began in space group I4mm with 7 atoms in the primitive cell, and ended within 0.03 Å of the higher symmetry of space group I4/mmm."]}, "run_times": {"this_property": ["r²SCAN+rVV10 single point with electric field gradients (7 atoms, 243 k-points, 800 eV cutoff): 33 s on 4 vCPUs (AMD EPYC).", "r²SCAN+rVV10 single point (7 atoms, 243 k-points): 19 s on 4 vCPUs (AMD EPYC).", "Together these used 3.5 vCPU-minutes."]}}